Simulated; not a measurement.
{"formula": "Ba2HfP2N6", "space_group": "R-3m", "property": "dielectric response", "method": {"name": "r²SCAN perturbation theory, at 0 K", "program": "dft", "known_error": "In our tests against measurements, in r²SCAN, electronic permittivities over 5, in transition metals' compounds, were typically 16% too high (12 crystals), and static ones under 20 in those compounds were 13% off (10, mostly measured at room temperature)."}, "notes": ["The indices and the reflectance, at normal incidence, hold well below the gap and above the vibrations, and the polarisability is by Clausius and Mossotti's relation. A single permittivity is a mean over directions, and the single index and the reflectance follow from the mean electronic permittivity. The principal indices are listed lowest first, and the birefringence is their spread.", "Tensors have x along a and y in the plane of a and b, and a Born tensor is that of the atom at its site's listed position, with a row for each direction of the field.", "The listed frequencies are harmonic, at Γ and transverse, with each degenerate set given once. Stability away from Γ wasn't calculated.", "The values leave out spin–orbit coupling.", "The remaining notes are on the crystal's structure and ground state.", "The gap in r²SCAN is typically 20 to 30% too narrow, by our tests."], "caution": "Some of these results are doubtful; see the notes after them.", "values": {"static_permittivity": 18.8, "electronic_permittivity": 5.51, "ionic_permittivity": 13.3, "refractive_index": 2.35, "principal_refractive_indices": [2.103, 2.46, 2.46], "birefringence": 0.358, "reflectance_below_the_gap": 0.162, "electronic_polarisability_Å3_per_formula_unit": 23.7, "static_permittivity_tensor": [[20.7, 0, 0], [0, 20.7, 0], [0, 0, 14.9]], "electronic_permittivity_tensor": [[6.05, 0, 0], [0, 6.05, 0], [0, 0, 4.42]], "born_charges_e": [{"site": "Ba", "mean": 2.8, "tensor": [[2.89, 0, 0], [0, 2.89, 0], [0, 0, 2.62]]}, {"site": "Hf", "mean": 6.35, "tensor": [[6.91, 0, 0], [0, 6.91, 0], [0, 0, 5.22]]}, {"site": "P", "mean": 2.83, "tensor": [[4.09, 0, 0], [0, 4.09, 0], [0, 0, 0.32]]}, {"site": "N", "mean": -2.93, "tensor": [[-4.02, 0.94, -0.63], [0.94, -2.93, 0.36], [-0.35, 0.2, -1.85]]}], "infrared_active_frequencies_cm-1": [114, 123, 202, 227, 280, 440, 519, 1032, 1090], "permittivity_that_each_adds": [0.31, 1.96, 6.42, 1.13, 2.14, 0.4, 0.1, 0.01, 0.83], "other_optical_frequencies_cm-1": [47, 95, 139, 160, 226, 305, 331, 514, 517, 1056, 1097], "highest_polar_longitudinal_frequency_cm-1": 1206}, "structure": {"cell": {"a": 5.705, "c": 17.565}, "sites": [["Ba", "6c", 0, 0, 0.2169], ["Hf", "3a", 0, 0, 0], ["P", "6c", 0, 0, 0.4084], ["N", "18h", 0.1589, 0.8411, 0.5909]], "relaxed_in": "r²SCAN", "starting_structure": "a calculated one from the Alexandria database"}, "ground_state": {"method": "r²SCAN", "program": "dft", "energy_above_hull_meV_per_atom": 96, "magnetic_order": "none"}, "notes_on_the_results": {"notes": ["The k-mesh may be coarse for the vibrations. It wasn't refined further, since a small error in their forces would change the static permittivity by under 4%.", "Of the 13.3 that the ions add to the mean permittivity, 6.42 comes from the vibration at 202 cm⁻¹ (kinetic energy 53% N, 24% Hf and 20% P), 2.14 from that at 280 cm⁻¹ (97% N) and 1.96 from that at 123 cm⁻¹ (54% Ba, 18% Hf, 18% N and 11% P). The lowest vibration that adds 0.1 or more is at 114 cm⁻¹ (51% Ba and 43% Hf), and adds 0.31. The polar vibrations' mean frequency, weighted by what each adds and taken over inverse squares, is 191 cm⁻¹.", "The lowest optical vibration's kinetic energy is 50% N, 34% Ba and 16% P, and the highest one's 62% N and 38% P.", "The structure's symmetry forbids piezoelectricity."]}, "run_times": {"this_property": ["r²SCAN DFPT Γ-point phonons, permittivity and Born charges with their ground state (11 atoms, 108 k-points, further k-points of its own for the field's response): 50 s on 16 vCPUs (Intel Xeon)."]}}